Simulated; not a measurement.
{"formula": "Tl2V8O21", "space_group": "C2/m", "property": "relaxed structure and formation energy", "method": {"name": "r²SCAN", "program": "our DFT code", "known_error": "On oxides and halides in our tests, it missed measured formation enthalpies by 0.07 eV per atom and volumes by 1% on average. Its competing phases and elements may have used any of our builds. Put on one zero, their energies agreed within 0.13 meV per atom in nine of ten, but about one magnetic run in fifty ended in another state."}, "notes": ["The values with spin–orbit coupling rest on a further run, with no atom moved. All the others leave it out. In our tests on six compounds, our DFT code and VASP differed by 0.01 eV per atom on average in the coupling's effect on the formation energy.", "The hull is built from a list of measured and predicted phases of these elements, in the same method. Most of those were relaxed by a learned potential and then loosely by DFT, which in a few left the potential's cell as it was.", "In our tests the cohesive energies of 22 transition metals missed by 0.4 eV per atom on average, and a compound carries its elements' errors in proportion.", "Without spin–orbit coupling, which lowers free atoms of Tl, Pb, Bi and Po, the cohesive energy is too high.", "A label such as V1 counts that element's sites, in the structure's order.", "The formation energy is relative to hcp Tl, bcc V and O₂ molecules.", "Our list of phases has no other structure of this formula, so none was compared.", "The gap in r²SCAN is typically 20 to 30% too narrow, by our tests."], "caution": "Some of these results are doubtful; see the notes after them.", "structure": {"cell": {"a": 15.276, "b": 3.547, "c": 14.994, "beta": 90.26}, "sites": [["Tl", "4i", 0.4738, 0, 0.6869], ["V", "4i", 0.0912, 0, 0.927], ["V", "4i", 0.1702, 0, 0.5246], ["V", "4i", 0.1915, 0, 0.732], ["V", "4i", 0.3114, 0, 0.9273], ["O", "2a", 0, 0, 0], ["O", "4i", 0.0485, 0, 0.8291], ["O", "4i", 0.0951, 0, 0.45], ["O", "4i", 0.1173, 0, 0.6267], ["O", "4i", 0.1941, 0, 0.034], ["O", "4i", 0.2153, 0, 0.8601], ["O", "4i", 0.2858, 0, 0.6882], ["O", "4i", 0.2894, 0, 0.4701], ["O", "4i", 0.3358, 0, 0.2577], ["O", "4i", 0.3816, 0, 0.0472], ["O", "4i", 0.388, 0, 0.8568]], "relaxed_in": "r²SCAN", "before_relaxation": {"source": "a calculated one from the Materials Project", "space_group": "C2/m", "cell": {"a": 15.217, "b": 3.561, "c": 14.978, "beta": 90.27}, "sites": [["Tl", "4i", 0.4726, 0, 0.6872], ["V", "4i", 0.0916, 0, 0.9262], ["V", "4i", 0.1699, 0, 0.5242], ["V", "4i", 0.191, 0, 0.7316], ["V", "4i", 0.312, 0, 0.9281], ["O", "2a", 0, 0, 0], ["O", "4i", 0.0482, 0, 0.8269], ["O", "4i", 0.0936, 0, 0.4486], ["O", "4i", 0.1161, 0, 0.6268], ["O", "4i", 0.194, 0, 0.0333], ["O", "4i", 0.2152, 0, 0.8602], ["O", "4i", 0.2867, 0, 0.6866], ["O", "4i", 0.2898, 0, 0.4704], ["O", "4i", 0.3356, 0, 0.2576], ["O", "4i", 0.3815, 0, 0.0477], ["O", "4i", 0.3899, 0, 0.8567]]}}, "values": {"formation_energy_eV_per_atom": -2.359, "energy_above_hull_meV_per_atom": 10, "cohesive_energy_eV_per_atom": 5.62, "band_gap_eV": 1.35, "gap_is_direct": false, "least_direct_gap_eV": 1.63, "density_g_per_cm3": 4.71, "volume_Å3_per_atom": 13.1, "magnetic_order": "none", "formation_energy_with_spin_orbit_eV_per_atom": -2.347, "band_gap_with_spin_orbit_eV": 1.34, "least_direct_gap_with_spin_orbit_eV": 1.63, "dimensions_of_bonding": 3, "is_polar": false, "nearest_neighbours_Å": {"V–O": 1.58, "Tl–O": 2.87}, "neighbours": {"Tl": "9 O at 2.87 to 3.02 Å and 2 Tl at 3.55 Å", "V1": "6 O (4 at 1.60 to 1.86 and 2 at 2.15 to 2.24 Å) [VO₆ octahedron, uneven bonds, angles 72 to 106°]", "V2": "5 O at 1.60 to 2.00 Å [distorted VO₅ square pyramid]", "V3": "5 O (1 at 1.59 and 4 at 1.83 to 1.95 Å) [VO₅ square pyramid; 1 more O at 2.63 Å]", "V4": "6 O (1 at 1.58, 4 at 1.78 to 2.09 and 1 at 2.41 Å) [VO₆ octahedron, uneven bonds, angles 76 to 104°]", "O1": "2 V at 1.78 Å (180° apart)", "O2 and O3": "1 V at 1.60 Å and 2 Tl at 2.91 to 2.99 Å", "O4": "2 V at 1.74 and 1.94 Å (116° apart) and 2 Tl at 2.96 Å", "O5": "4 V (2 at 1.87, 1 at 2.24 and 1 at 2.41 Å, the nearest two 143° apart)", "O6": "3 V (1 at 1.78, 1 at 1.95 and 1 at 2.15 Å)", "O7 and O11": "1 V at 1.58 to 1.59 Å and 1 Tl at 2.87 Å (V–O–Tl 156 to 159°)", "O8": "3 V (2 at 1.88 and 1 at 2.00 Å)", "O9": "2 V at 1.83 Å (152° apart) and 1 Tl at 3.02 Å", "O10": "3 V (2 at 1.86 and 1 at 2.09 Å, the nearest two 145° apart)"}, "shortest_distances_of_other_pairs_Å": {"V–V": 3.11, "Tl–V": 3.83}, "lowest_mixture_of_other_formulas": [{"formula": "TlV3O8", "space_group": "P2_1/m", "share_of_atoms": 0.774, "formation_energy_eV_per_atom": -2.337, "structure_is_from": "the Materials Project"}, {"formula": "V2O5", "space_group": "P4/n", "share_of_atoms": 0.226, "formation_energy_eV_per_atom": -2.478, "structure_is_from": "our own calculations"}], "energy_above_that_mixture_meV_per_atom": 10}, "notes_on_the_results": {"notes": ["A learned potential took the relaxation's first steps, and DFT finished it. Its relaxation looked for no distortion of lower symmetry, except any that an order of spins or orbitals brings. A separate calculation of its harmonic phonons, in the same method, gave an imaginary mode. That may mean that the crystal would distort at 0 K. These values are for the structure as given.", "Through its 9 O, Tl shares faces with 2 Tl, edges with 2 V, and corners with 8 V. Through its 5 to 6 O, each V shares edges with 0 to 2 Tl and 0 to 5 V, and corners with 1 to 4 Tl and 3 to 5 V (V–O–V 107 to 180°).", "The V₂O₅ in the mixture lies 12 meV per atom below a measured form, which is in space group Pmmn (COD 2020756).", "The relaxed crystal is itself among the listed phases, one from the Materials Project, and the Materials Project or the COD lists a sample in its space group.", "No moments survive from a start with parallel spins.", "The band gap is indirect, from a point near k = (0.02, 0.47, 0.05) to the zone-boundary point k = (1, 0, −0.5). The least direct gap lies at the zone-boundary point k = (1, 0, −0.5). Here k is in the reciprocal axes of the conventional cell."]}, "run_times": {"relaxation_and_ground_state": ["The learned potential PET-OMat, first guess at the structure, which DFT may not use (31 atoms): 8 s on 4 vCPUs (Intel Xeon).", "Our DFT code, r²SCAN single point (31 atoms, 40 k-points, spin-polarised): 14 s on 16 vCPUs (AMD EPYC).", "Our DFT code, r²SCAN single point (31 atoms, 20 k-points): 23 s on 4 vCPUs (AMD EPYC).", "Our DFT code, r²SCAN relaxation, 2 runs (31 atoms): 25 s (96 k-points, 2 steps) and 29 s (40 k-points, 12 steps) on 16 vCPUs (AMD EPYC).", "Our DFT code, r²SCAN single point with band energies, 2 runs (31 atoms, 40 k-points): 16 s (bands at 19 k-points) and 20 s (bands at 62 k-points) on 16 vCPUs (AMD EPYC).", "Our DFT code, r²SCAN+SOC single point with band energies (31 atoms, 20 k-points, bands at 10 k-points): 24 s on 16 vCPUs (AMD EPYC).", "Together these used 36 vCPU-minutes."]}}